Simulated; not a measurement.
{"material": "amorphous SiO₂/largely crystalline HfO₂ with an oxide layer of Al, at 10.9×10¹⁴ cations/cm²", "family": "thinner and thicker dipole layers between amorphous silica and largely crystalline hafnia", "design": {"dopant": "Al", "codopant": null, "share": 50, "cations": 12}, "added_cations_1e14_per_cm2": {"Al": 10.88}, "method": "Learned potentials made this structure. NEP89 quenched the two films, and PET-MAD relaxed them, and then, with every mass set to 25 u, melted the middle of the stack at 5000 K, held it at 3200 K for 4.5 ps, cooled it to 1400 K in 9 ps and then to 100 K, and relaxed it. r²SCAN at 500 eV (PAW, Γ point, dipole correction) then relaxed it for up to 12 steps, towards 0.12 eV/Å. Atoms tagged 0 stayed where the potentials put them, and those tagged 2 moved as one body. The undoped stacks' and crystalline oxides' values were calculated beforehand in the DFT code, with the same PAW files. A threshold shift is the vacuum step of a blank, which is the same stack with a layer of HfO₂, less this stack's. The blank's layer has as many cations as this one. What HSE06 adds to the blank is taken from a blank with eight. No cell was tested for whether bonds still join the silica to the hafnia.", "check_against_measurements": "At this dose the method failed its check. With La, Al and Y, mean shifts from the blank were 0.37 V off, where predicting no shift gives 0.29, though the three came out in the measured order. From the stack with no layer, which wasn't the check's zero, they were 0.20 V off. The measured values were interpolated or scaled from other doses, and the other elements and quantities are unchecked at this one. Measured with Al alone, in other stacks: +40 mV for each 10¹⁴/cm² (Suarez-Segovia et al., IEEE Electron Device Letters), and +0.12 V for 0.56 nm of its oxide (Zheng et al., IEEE Transactions on Electron Devices, 2022).", "limits": "There is no silicon channel, gate metal or fixed charge, and the layer was put at the interface by hand. The potentials have no explicit long-range electrostatics. PET-MAD's energies favour large dipoles more than r²SCAN's do, so it probably exaggerates differences between layers. The slab's free faces can set its gap. The melt's height is fixed by an assumed volume for each oxide, which the added thickness mostly repeats.", "note": "This is one small glass. Its step scatters from glass to glass by 0.6 to 1.2 V, depending on the layer, so only the mean of many is a prediction. A state's shares are as the DFT code divides it among the atoms, and another division would give other shares.", "zero_of_the_shifts": "The blank only adds HfO₂ to HfO₂, which should shift nothing, yet its vacuum step lies 0.41 ± 0.05 V from that of the stack with no layer, for an unknown cause. So the zero of these shifts is unsure by about that much, and those from the blank were mostly more negative than the measured ones.", "threshold_shift_of_all_cells_V": {"mean": 0.295, "standard_error": 0.088, "cells": 125, "mean_from_the_stack_with_no_layer": 0.718}, "r2SCAN": {"vacuum_step_hafnia_less_silica_eV": -2.841, "slab_gap_eV": 3.36, "highest_filled_state_shares": {"O": 0.95, "Si": 0.01, "Hf": 0.01, "Al": 0.03}, "lowest_empty_state_shares": {"O": 0.39, "Si": 0.0, "Hf": 0.61, "Al": 0.0}, "threshold_shift_V": 0.859, "largest_force_left_eV_per_angstrom": 0.085, "dopants": {"Al": {"effective_coordination_number": 3.98, "oxygen_bond_angstrom": 1.783, "share_of_its_oxygens_on_Si": 0.32, "share_of_its_oxygens_on_Hf": 0.55}}, "Si_O_Si_bridges": 42, "oxygens_on_one_Si": 12, "O_O_bonds": 0}, "structure_from_the_learned_potentials": {"cell_angstrom": [10.5, 10.5, 29.0], "elements": "O O O O Si O Si O O O O O Si O O Si Si Si O Si Si O O O Si O Si O O Si O O O Si O O O O O Si Si O O Si O O O O O Si Si O O O O O O Si Si O Si O O O Si Si O O Si O O Si O O Hf Hf O O O O O O O O O Hf Hf O Hf O Hf Hf Hf Hf O O Hf O Hf O O O O O O O O Hf Hf O Hf Hf Hf O O O Hf O O O O O O Hf O Hf O O O O O O Hf Hf O O O Hf O O O O Hf Hf Al Al O O O Al Al Al Al O O O O O O Al O O O Al Al O O O O Al Al O Al O", "tags": "101100001101111010111001000011101101111100010001011101000000111001010010112112121122211212111222212212111212222211222221211211111212212111122212111111111111111111111111111111", "positions_angstrom": [[4.898, 6.037, 10.152], [8.443, 6.073, 7.564], [6.542, 4.686, 11.946], [0.291, 9.827, 13.42], [9.724, 2.888, 8.045], [2.887, 0.908, 7.75], [4.263, 3.494, 6.718], [10.034, 6.24, 5.554], [0.724, 9.033, 9.924], [2.568, 3.142, 14.615], [4.219, 4.968, 6.051], [10.414, 6.606, 9.798], [3.563, 1.794, 8.998], [4.04, 4.272, 11.838], [2.606, 7.389, 10.141], [7.697, 0.242, 5.575], [1.208, 3.288, 13.622], [8.454, 5.959, 5.931], [7.068, 1.308, 10.908], [2.717, 3.788, 11.01], [5.174, 5.441, 11.653], [3.634, 6.554, 7.912], [2.22, 6.694, 5.748], [9.648, 0.836, 11.514], [1.938, 1.7, 6.663], [7.77, 4.581, 5.341], [6.352, 8.117, 5.835], [4.83, 7.526, 5.69], [8.224, 5.543, 10.287], [5.924, 0.241, 10.462], [8.717, 3.263, 11.465], [3.028, 2.708, 5.962], [8.912, 8.791, 8.685], [9.245, 5.733, 9.038], [8.655, 2.882, 6.858], [9.121, 1.93, 9.217], [8.628, 0.737, 13.938], [5.126, 6.765, 12.635], [2.739, 2.302, 10.321], [8.61, 1.825, 10.762], [7.491, 9.409, 8.218], [9.236, 10.458, 5.132], [0.541, 7.594, 7.649], [9.985, 0.675, 13.093], [6.641, 9.567, 5.103], [3.904, 3.24, 8.31], [10.012, 4.357, 8.68], [6.683, 9.674, 9.543], [6.643, 8.289, 7.418], [3.432, 6.189, 9.462], [8.153, 4.756, 11.751], [3.438, 8.314, 13.608], [7.672, 0.173, 7.209], [0.964, 7.353, 12.111], [0.144, 10.117, 7.416], [0.609, 8.67, 5.248], [5.844, 3.1, 6.547], [0.024, 8.908, 8.497], [0.727, 7.261, 6.048], [7.322, 1.73, 5.023], [1.028, 7.534, 10.543], [1.536, 3.77, 12.124], [2.508, 4.89, 9.836], [1.306, 0.767, 5.491], [0.179, 10.134, 5.786], [7.273, 7.982, 14.888], [0.671, 2.4, 7.464], [1.7, 5.642, 16.909], [3.73, 6.478, 6.315], [7.495, 7.1, 5.289], [4.842, 0.999, 9.524], [7.357, 3.101, 5.929], [1.944, 5.125, 19.608], [10.086, 1.764, 20.239], [7.362, 7.112, 23.549], [4.556, 6.913, 14.945], [10.176, 9.058, 16.132], [8.51, 1.862, 23.977], [4.142, 0.503, 14.33], [8.836, 3.614, 22.164], [7.116, 5.094, 19.157], [5.21, 8.881, 20.096], [3.26, 5.358, 23.974], [0.862, 3.609, 21.971], [0.823, 8.862, 23.93], [0.957, 0.238, 19.974], [0.714, 3.555, 19.804], [8.511, 8.86, 23.977], [5.745, 3.622, 19.737], [6.111, 3.614, 21.964], [3.805, 8.822, 17.995], [2.986, 1.781, 18.222], [3.426, 5.589, 18.252], [7.362, 3.612, 23.55], [3.266, 8.866, 23.973], [6.07, 8.864, 23.918], [4.702, 8.864, 22.444], [1.148, 2.577, 17.924], [9.954, 8.863, 22.455], [3.265, 1.863, 23.973], [9.387, 5.86, 16.288], [3.581, 3.612, 22.156], [2.151, 2.026, 20.106], [4.982, 0.193, 18.026], [7.894, 7.478, 18.75], [3.586, 7.113, 22.164], [2.172, 0.769, 16.393], [4.701, 1.864, 22.443], [7.365, 0.111, 23.55], [0.821, 1.864, 23.932], [9.953, 1.863, 22.456], [2.115, 3.611, 23.554], [6.092, 0.218, 19.777], [10.015, 5.468, 20.226], [8.834, 7.115, 22.159], [6.065, 5.363, 23.921], [2.115, 7.112, 23.554], [6.112, 7.111, 21.962], [0.864, 7.115, 21.97], [4.843, 5.466, 20.304], [3.585, 0.115, 22.157], [8.875, 1.131, 16.793], [4.962, 7.037, 18.151], [2.12, 0.112, 23.555], [0.806, 7.344, 14.751], [0.94, 7.034, 19.882], [9.543, 3.652, 18.434], [7.83, 10.223, 19.123], [4.982, 1.823, 20.403], [0.818, 5.367, 23.922], [8.571, 7.944, 14.004], [8.508, 5.365, 23.973], [4.699, 5.362, 22.446], [6.186, 6.969, 19.719], [6.069, 1.865, 23.917], [0.09, 8.874, 20.355], [4.596, 8.719, 16.108], [8.923, 5.586, 18.261], [2.741, 7.448, 19.174], [8.838, 0.112, 22.164], [0.864, 0.111, 21.974], [6.113, 0.112, 21.964], [8.755, 9.144, 17.753], [9.949, 5.366, 22.449], [9.901, 1.96, 17.87], [2.01, 7.284, 13.466], [6.577, 2.261, 18.483], [6.483, 0.907, 15.687], [10.342, 7.272, 18.165], [4.885, 8.573, 12.628], [2.359, 4.871, 15.404], [1.094, 9.951, 16.772], [8.128, 1.666, 15.301], [4.038, 3.666, 18.645], [8.86, 5.264, 13.093], [2.634, 10.317, 18.907], [7.476, 8.816, 16.283], [4.01, 5.4, 16.229], [6.502, 6.587, 15.15], [0.683, 7.101, 16.531], [8.352, 3.372, 15.23], [0.052, 0.042, 18.155], [6.074, 8.86, 14.031], [10.102, 8.586, 14.375], [5.765, 1.589, 17.102], [5.188, 9.873, 11.585], [0.474, 1.885, 13.606], [2.902, 5.888, 14.076], [2.035, 8.466, 16.939], [5.353, 10.098, 15.115], [3.255, 1.606, 15.24], [4.234, 2.264, 16.58], [9.23, 4.791, 14.771], [0.556, 4.434, 14.586]]}, "structure_after_r2SCAN": {"cell_angstrom": [10.5, 10.5, 29.0], "elements": "O O O O Si O Si O O O O O Si O O Si Si Si O Si Si O O O Si O Si O O Si O O O Si O O O O O Si Si O O Si O O O O O Si Si O O O O O O Si Si O Si O O O Si Si O O Si O O Si O O Hf Hf O O O O O O O O O Hf Hf O Hf O Hf Hf Hf Hf O O Hf O Hf O O O O O O O O Hf Hf O Hf Hf Hf O O O Hf O O O O O O Hf O Hf O O O O O O Hf Hf O O O Hf O O O O Hf Hf Al Al O O O Al Al Al Al O O O O O O Al O O O Al Al O O O O Al Al O Al O", "tags": "101100001101111010111001000011101101111100010001011101000000111001010010112112121122211212111222212212111212222211222221211211111212212111122212111111111111111111111111111111", "positions_angstrom": [[4.799, 5.988, 10.138], [8.443, 6.073, 7.564], [6.381, 4.63, 11.863], [0.093, 9.894, 13.449], [9.724, 2.888, 8.045], [2.887, 0.908, 7.75], [4.263, 3.494, 6.718], [10.034, 6.24, 5.554], [0.732, 9.048, 9.913], [2.281, 3.259, 14.549], [4.219, 4.968, 6.051], [10.35, 6.615, 9.768], [3.524, 1.806, 8.99], [3.851, 4.269, 11.846], [2.541, 7.341, 10.2], [7.697, 0.242, 5.575], [0.943, 3.376, 13.532], [8.454, 5.959, 5.931], [6.975, 1.333, 10.892], [2.564, 3.784, 10.962], [5.013, 5.401, 11.638], [3.634, 6.554, 7.912], [2.22, 6.694, 5.748], [9.512, 0.834, 11.503], [1.938, 1.7, 6.663], [7.77, 4.581, 5.341], [6.352, 8.117, 5.835], [4.83, 7.526, 5.69], [8.148, 5.524, 10.245], [5.864, 0.238, 10.432], [8.613, 3.27, 11.474], [3.028, 2.708, 5.962], [8.909, 8.798, 8.698], [9.206, 5.714, 9.021], [8.655, 2.882, 6.858], [9.084, 1.951, 9.217], [8.407, 0.761, 13.912], [4.946, 6.735, 12.613], [2.652, 2.299, 10.291], [8.513, 1.846, 10.732], [7.491, 9.409, 8.218], [9.236, 10.458, 5.132], [0.541, 7.594, 7.649], [9.781, 0.728, 13.087], [6.641, 9.567, 5.103], [3.904, 3.24, 8.31], [10.012, 4.357, 8.68], [6.67, 9.693, 9.536], [6.643, 8.289, 7.418], [3.347, 6.167, 9.436], [7.992, 4.753, 11.693], [3.221, 8.35, 13.479], [7.672, 0.173, 7.209], [0.733, 7.419, 12.075], [0.144, 10.117, 7.416], [0.609, 8.67, 5.248], [5.844, 3.1, 6.547], [0.024, 8.908, 8.497], [0.727, 7.261, 6.048], [7.322, 1.73, 5.023], [0.947, 7.538, 10.52], [1.325, 3.782, 12.024], [2.403, 4.87, 9.766], [1.306, 0.767, 5.491], [0.179, 10.134, 5.786], [6.967, 8.068, 14.83], [0.671, 2.4, 7.464], [1.336, 5.735, 16.811], [3.73, 6.478, 6.315], [7.495, 7.1, 5.289], [4.794, 1.014, 9.516], [7.357, 3.101, 5.929], [1.503, 5.253, 19.486], [9.656, 1.876, 20.109], [6.92, 7.238, 23.418], [4.278, 6.976, 14.872], [9.801, 9.123, 16.041], [8.068, 1.988, 23.846], [3.751, 0.604, 14.191], [8.394, 3.739, 22.033], [6.674, 5.204, 19.003], [4.794, 8.997, 20.001], [2.818, 5.484, 23.843], [0.421, 3.735, 21.84], [0.382, 8.987, 23.798], [0.56, 0.363, 19.85], [0.292, 3.679, 19.67], [8.07, 8.986, 23.846], [5.32, 3.73, 19.593], [5.669, 3.74, 21.833], [3.398, 8.944, 17.867], [2.591, 1.899, 18.117], [3.034, 5.716, 18.167], [6.921, 3.738, 23.419], [2.824, 8.992, 23.842], [5.628, 8.989, 23.787], [4.26, 8.99, 22.312], [0.713, 2.642, 17.823], [9.512, 8.988, 22.324], [2.823, 1.988, 23.842], [9.048, 5.93, 16.188], [3.14, 3.738, 22.025], [1.724, 2.166, 20.002], [4.613, 0.259, 17.896], [7.501, 7.581, 18.657], [3.144, 7.239, 22.033], [1.801, 0.864, 16.294], [4.26, 1.99, 22.312], [6.924, 0.237, 23.419], [0.379, 1.99, 23.8], [9.511, 1.989, 22.325], [1.673, 3.737, 23.422], [5.68, 0.33, 19.654], [9.578, 5.59, 20.111], [8.393, 7.241, 22.027], [5.623, 5.489, 23.79], [1.673, 7.238, 23.423], [5.67, 7.237, 21.831], [0.422, 7.241, 21.839], [4.423, 5.585, 20.172], [3.143, 0.241, 22.026], [8.405, 1.146, 16.78], [4.562, 7.184, 18.039], [1.678, 0.238, 23.424], [0.502, 7.421, 14.68], [0.522, 7.153, 19.758], [9.114, 3.762, 18.32], [7.43, 10.312, 19.079], [4.54, 1.938, 20.274], [0.376, 5.492, 23.791], [8.248, 8.035, 13.917], [8.066, 5.491, 23.842], [4.257, 5.488, 22.314], [5.776, 7.095, 19.589], [5.627, 1.991, 23.786], [-0.347, 9.001, 20.231], [4.219, 8.821, 15.989], [8.497, 5.703, 18.144], [2.326, 7.573, 19.075], [8.396, 0.238, 22.033], [0.422, 0.237, 21.843], [5.671, 0.237, 21.833], [8.39, 9.283, 17.677], [9.507, 5.491, 22.318], [9.454, 2.059, 17.787], [1.747, 7.384, 13.426], [6.152, 2.344, 18.37], [6.095, 0.977, 15.531], [9.945, 7.376, 18.055], [4.677, 8.532, 12.497], [2.043, 4.971, 15.325], [0.708, 10.048, 16.634], [7.777, 1.688, 15.219], [3.608, 3.777, 18.535], [8.604, 5.325, 13.053], [2.262, 10.452, 18.831], [7.143, 8.915, 16.212], [3.669, 5.501, 16.182], [6.217, 6.67, 15.148], [0.301, 7.177, 16.439], [8.101, 3.383, 15.177], [-0.313, 0.123, 18.033], [5.761, 8.902, 13.967], [9.788, 8.642, 14.288], [5.392, 1.649, 16.967], [5.094, 9.845, 11.518], [0.234, 1.96, 13.6], [2.613, 5.978, 14.011], [1.647, 8.576, 16.85], [4.948, 10.171, 14.95], [2.89, 1.69, 15.134], [3.862, 2.333, 16.487], [8.942, 4.824, 14.707], [0.266, 4.52, 14.48]]}, "run_times": ["melt and quench of 2 cells with the learned potential PET-MAD, 64 runs (174 atoms): 3,056 to 6,190 s each on 4 vCPUs (AMD EPYC).", "r²SCAN relaxation, 128 runs (174 atoms): 103 to 1,002 s each on 16 vCPUs (AMD EPYC, Intel Xeon).", "HSE06 single point, 4 runs (174 atoms): 357 to 930 s each on 16 vCPUs (AMD EPYC, Intel Xeon)."]}